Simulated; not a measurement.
{"film": "amorphous InGaZnO₄", "guest": "Pt", "method": "Plane-wave PAW DFT in our DFT code, at Γ, in fixed periodic cells with one added atom of the guest. Many starts were proposed by a learned potential, and r²SCAN found every structure here, with a cutoff of 330 eV, coarse grids and a held total spin. Energies are single points at those structures, with a free spin and the program's search for lower electronic states, in r²SCAN, r²SCAN+rVV10 and PBEsol at 570 eV, and in HSE06 and DD-PBE0 at 510 eV. (The cutoffs are smooth, and the program's warnings quote their upper ends, 10% higher.) Another method may prefer another site, spin or path than r²SCAN's. DD-PBE0 is PBE0 with 1/ε∞ of exact exchange, here 0.25. A full shell with a wide gap was tested for a magnetic state only in r²SCAN. There is no spin–orbit coupling, and no thermal or zero-point term. A cell's highest filled and lowest empty Kohn–Sham levels are given where they lie at the guest, shifted for its images, which can put them outside the gap.", "cells": "The film is modelled by 6 periodic cells, with no surface, which were chosen from 8 for a low energy and a wide gap. First the learned potential PET-MAD-S 1.6 quenched them from the melt at a median rate of about 60 K/ps, with springs to keep hot anions from pairing. r²SCAN, in an earlier build of our DFT code, then aged each by keeping whichever of over 100 local disturbances lowered it, and r²SCAN+rVV10 relaxed it to zero stress. This record uses 3 of them.", "check_against_measurements": "We found no measured energy of solution or charge level to check these against. Ten ions' bonds in silica, two silicate glasses and As₂Se₃ were a mean of 3.7% from those in X-ray absorption, and mostly too long, which missed our mark of 3%. The measured ions have compensating charges nearby, which these lack, and six are in a glass of another composition.", "known_errors": "Cells scatter by a median 0.14 eV, and in 10 trials another seed's first search moved the stablest energy by a mean of 0.15 eV (each about 6% of a typical one), and at worst by 0.65 eV. In cells four times as large, 9 energies at charge +1 moved by a mean of 0.02 eV (about 1%), 16 at +2 by 0.10 eV (2%), and 10 at higher charges by 0.25 eV (5%), and at worst by 0.53 eV. About a tenth of charged sites have a potential that is centred away from the guest, and can be further off. VASP's r²SCAN, at the same structures, differed from 21 energies of solution by a mean of 0.04 eV (1.5%). A search twice as hard found a site over 0.1 eV lower for 16 of 81 charges, and ended that much higher for 3. Real films have rarer and deeper sites, and other defects, than a few small cells do, and their density may differ.", "film_alone": {"atoms_in_a_cell": {"Ga": 15, "In": 15, "O": 60, "Zn": 15}, "density_g_per_cm3": 6.12, "r²SCAN_permittivity_at_Γ_as_a_median_of_three_cells": {"static": 12.6, "optical": 3.97}, "gap_at_Γ_eV": {"r²SCAN": 1.51, "r²SCAN+rVV10": 1.47, "PBEsol": 0.96, "HSE06": 2.66, "DD-PBE0": 3.38}}, "definitions": "An energy of solution is that of moving one atom from its own crystal (fcc Pt, relaxed in each semilocal method on a dense mesh), or from the vacuum, to the lowest site found in a cell. Any electrons go to or from the middle of that method's gap. A real contact sets another Fermi level, and each eV higher adds the charge × 1 eV, so a negative energy needn't mean that the metal dissolves. A charge is the whole cell's, and needn't be the guest's oxidation state. Its images are corrected by Kumagai and Oba's scheme. Charges from −1 to +4 were tried. A learned potential relaxed over 100 starts in a cell, in its voids and its bonds, and at each charge r²SCAN relaxed the lowest few and some others. In cell 1 r²SCAN also started from low sites found there for Co, In and Pb. In cell 2 r²SCAN also started from low sites found there for Rh, Mg and Cu. In cell 3 r²SCAN also started from low sites found there for Au, Ni and Cd. The guest replaces no atom, so a slow reaction with the film could end lower. A charge has values only if r²SCAN leaves no loose electron, hole or spin in the film in at least half of the cells, though the film's own bonds may take up or give a pair of electrons. A level under 0 or over the gap lies in a band. Two of the film's atoms count as bonded up to 0.33 Å over their covalent radii's sum, unless both are Si, Ge, B or P and they share two or more N, O or C neighbours. A bond is listed as broken or made only if their distance also changes by over 0.5 Å, and a metal's contacts with metals, Si or Ge aren't listed.", "references'_moments_μB": {"the_free_atom": 2.0}, "methods_agree_on": {"the_sign_from_its_crystal": true, "the_sign_from_the_free_atom": true}, "doubts": ["Some of these results are doubtful; see the notes after them."], "notes_on_the_results": {"doubts": ["At charge +3 in cell 2, in r²SCAN, r²SCAN+rVV10, PBEsol, HSE06 and DD-PBE0, an electron lies in the film, away from the guest.", "At charge +3 in cell 2, the program questions the state or energy in HSE06 and DD-PBE0 (gap_may_close).", "At charge +3, the cells' sites rank quite differently in PBEsol, HSE06 and DD-PBE0 than in r²SCAN, so the mean there is probably too high, and its levels unsure."]}, "run_times": ["the guest's starting places, by geometry alone, 3 runs: 5 to 11 s each on 4 vCPUs (AMD EPYC 9755, Intel Xeon).", "relaxations with a learned potential, and not DFT, 36 runs (106 atoms): 6 to 24 s each on one shared H100.", "relaxations at each charge, in r²SCAN at the searches' cutoff, in our DFT code, 3 runs (106 atoms): 166 to 218 s each on one H100.", "relaxations at each charge, in r²SCAN at the searches' cutoff, in our DFT code, 10 runs (106 atoms): 353 to 869 s each on 4 vCPUs (AMD EPYC, AMD EPYC 9755).", "relaxations of the film with the guest taken out, in r²SCAN at the searches' cutoff, in our DFT code, 8 runs (105 atoms): 205 to 508 s each on 4 vCPUs (AMD EPYC, AMD EPYC 9755).", "single points in r²SCAN, with the search for lower states, in our DFT code, 7 runs (105 atoms): 41 to 148 s each on 8 vCPUs (AMD EPYC, AMD EPYC 9755).", "single points in r²SCAN, then r²SCAN+rVV10, then PBEsol, with the search for lower states, in our DFT code, 12 runs (105 to 106 atoms): 70 to 272 s each on 8 vCPUs (AMD EPYC, AMD EPYC 9755, Intel Xeon).", "single points in HSE06, then DD-PBE0, with the search for lower states, in our DFT code, 3 runs (105 atoms): 19 to 26 s each on one H200.", "single points in HSE06, then DD-PBE0, with the search for lower states, in our DFT code, 9 runs (106 atoms): 27 to 48 s each on one H100.", "the free atom in r²SCAN, in our DFT code (1 atoms): 597 s on 8 vCPUs (Intel Xeon).", "the free atom in r²SCAN+rVV10, in our DFT code (1 atoms): 1,055 s on 8 vCPUs (Intel Xeon).", "the free atom in PBEsol, in our DFT code (1 atoms): 42 s on 8 vCPUs (AMD EPYC).", "the free atom in HSE06, in our DFT code (1 atoms): 280 s on 8 vCPUs (Intel Xeon).", "the free atom in DD-PBE0, in our DFT code (1 atoms): 83 s on 8 vCPUs (AMD EPYC 9755).", "the guest's own crystal, relaxed in r²SCAN, in our DFT code (1 atoms): 18 s on 8 vCPUs (Intel Xeon).", "the guest's own crystal, relaxed in r²SCAN+rVV10, in our DFT code (1 atoms): 19 s on 8 vCPUs (Intel Xeon).", "the guest's own crystal, relaxed in PBEsol, in our DFT code (1 atoms): 13 s on 8 vCPUs (Intel Xeon)."]}